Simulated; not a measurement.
{"formula": "SrLaON", "space_group": "Pmma", "property": "refractive index and optical absorption", "method": {"name": "r²SCAN by independent particles, moved to HSE06's gap, without excitons, local fields, phonons or spin–orbit coupling", "program": "dft", "known_error": "In our tests on 54 crystals with direct gaps over 1.2 eV, it missed the refractive index measured below the gap by 3% on average, while Abbe numbers were about a quarter too high, and absorption near the edge was often only half the measured."}, "notes": ["r²SCAN misplaces the f levels of La, so the transitions from or to them are unreliable.", "The onsets share the error of HSE06's gap. In our tests on 150 semiconductors to which it gave 1 to 4 eV, HSE06 missed the measured gap by 0.3 eV on average, and was up to about 1 eV too narrow in ionic ones.", "The remaining notes are on the crystal's structure and ground state.", "The gap in r²SCAN is typically 20 to 30% too narrow, by our tests."], "caution": "Some of these results are doubtful; see the notes after them.", "values": {"refractive_index_at_long_wavelengths": 2.22, "electronic_permittivity": 4.91, "refractive_index_at_589_nm": 2.41, "refractive_index_at_589_nm_by_polarisation": {"along a": 2.43, "along b": 2.16, "along c": 2.61}, "birefringence_at_long_wavelengths": 0.302, "birefringence_at_589_nm": 0.451, "abbe_number": null, "onset_of_direct_absorption_at_1_per_μm_eV": 2.44, "onset_above_band_gap_eV": 0.36, "onset_of_direct_absorption_at_10_per_μm_eV": 2.87, "direct_absorption_at_589_nm_per_μm": 0.062, "efficiency_of_an_ideal_solar_cell_0.5_μm_thick_by_direct_absorption_percent": 12.5}, "structure": {"cell": {"a": 5.213, "b": 4.547, "c": 7.022}, "sites": [["Sr", "2e", 0.25, 0, 0.1787], ["La", "2f", 0.25, 0.5, 0.6779], ["O", "2e", 0.25, 0, 0.8217], ["N", "2f", 0.25, 0.5, 0.3483]], "relaxed_in": "r²SCAN", "starting_structure": "a calculated one from the Open Quantum Materials Database"}, "ground_state": {"method": "r²SCAN", "program": "dft", "energy_above_hull_meV_per_atom": 91, "magnetic_order": "none"}, "notes_on_the_results": {"notes": ["Every transition is moved up by 0.60 eV, which makes the least direct gap 2.09 eV, as in HSE06. That is also its band gap.", "The transition across r²SCAN's least direct gap, at Γ, is weak: its Kane energy 2|p|²/m is 0.15 eV, as a mean over polarisations (0.44 along a, 0.00 along b and 0.00 along c). The first transition at that point whose mean Kane energy is 1 eV or more lies 1.08 eV higher.", "Direct absorption that is under 1 per μm, but can still matter in a thick piece, begins at the least direct gap of 2.09 eV.", "Some polarisation reaches 1 per μm at 2.39 eV, and at 2.65 eV all of them do, a spread of 0.27 eV. By axis, it is first reached at 2.59 eV along a, 2.65 eV along b and 2.39 eV along c.", "Up to 9 eV, the mean ε₂, smoothed by 0.1 eV, has peaks of 4.0 at 5.9 eV and 4.5 at 7.7 eV.", "Light of 589 nm lies above the direct gap, so the index there is the real part of a complex one, which we haven't tested and which can change fast with the wavelength. The mean index rises by 0.2387 from 656 to 486 nm, for an Abbe number of 5.9, which doesn't count, since the crystal absorbs at or near those wavelengths.", "Sunlight (AM1.5G) offers 12.7 mA/cm² above the band gap of 2.09 eV, of which a film 500 nm thick on a mirror, with no reflection at its front, absorbs 7.7. With only the radiative loss of a perfect absorber with that gap, a film's efficiency would be 12.5%."]}, "run_times": {"this_property": ["HSE06 single point with band energies (8 atoms, 108 k-points, bands at 2 k-points): 11 s on 16 vCPUs (Intel Xeon).", "r²SCAN single point with independent-particle optics (8 atoms, 96 k-points, 48-point k-mesh for the optics, 99 bands, k·p interpolation between the k-points): 75 s on 4 vCPUs (Intel Xeon).", "r²SCAN single point with independent-particle optics (8 atoms, 96 k-points, 1 k-point for the optics, 46 empty bands): 21 s on 4 vCPUs (Intel Xeon).", "Together these used 9.3 vCPU-minutes."]}}